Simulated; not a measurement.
{"formula": "KBePO4", "space_group": "Pna2_1", "property": "point defect", "of": {"defect": "Ga on Be's site"}, "method": {"name": "r²SCAN supercell at one k-point, searched from several starting structures in PBEsol, relaxed in VASP, given its energies by single points in our DFT code, corrected for its size, and set against HSE06's band edges", "program": "VASP 6.6.1 for the supercells' structures, with our DFT code for their energies, our DFT code for the band edges and the permittivity, and pydefect 0.10.1 for the correction", "known_error": "Twenty donors' levels were 0.15 eV from measured ones on average, but the seven deeper than 0.1 eV were 0.4 off and the worst 1.4; formation energies were 0.5 eV off for Schottky and Frenkel pairs, nearly all in halides, and a like calculation of neutral oxygen vacancies was 0.8 eV off. All those tests but the oxygen vacancies' had VASP's energies for the supercells, and not our DFT code's. The cells weren't relaxed again in our DFT code, which would usually change the energies only slightly. A capture's relaxation and emission peak are more sensitive to that."}, "notes": ["Charges from +1 to −1 were calculated, in a supercell of 56 atoms whose images lie 9.7 Å apart. There, at one mean-value k-point, away from Γ, VASP relaxed twelve defect structures with PBEsol, and then, with r²SCAN, the best at each charge that the defect held. A relaxation stops, often at its first step in the second functional, once it is predicted to gain under 4 meV more in the first or 8 meV in the second, and that gain is counted. One that runs out of steps may have up to 50 meV left. The size correction (after Kumagai and Oba) uses a static permittivity of 6.0 to 7.0 by axis.", "The remaining notes are on the crystal's structure and ground state.", "The gap in r²SCAN is typically 20 to 30% too narrow, by our tests."], "caution": "Some of these results are doubtful; see the notes after them.", "structure": {"cell": {"a": 8.342, "b": 8.503, "c": 4.93}, "sites": [["K", "4a", 0.0019, 0.2133, 0], ["Be", "4a", 0.1836, 0.4113, 0.5112], ["P", "4a", 0.191, 0.5813, 0.0126], ["O", "4a", 0.009, 0.5914, 0.0126], ["O", "4a", 0.241, 0.2388, 0.6096], ["O", "4a", 0.2474, 0.043, 0.2255], ["O", "4a", 0.2486, 0.4513, 0.2085]], "relaxed_in": "r²SCAN", "starting_structure": "a measured one from the Crystallography Open Database"}, "values": {"host_band_gap_eV": 7.21, "stable_charges": [1, -1], "transition_levels": [{"charges": "+1/-1", "above_valence_band_eV": 4.72, "below_conduction_band_eV": 2.49}], "formation_energy_with_fermi_level_at_valence_band_top_eV": {"+1": -3.15, "0": 1.85, "-1": 6.29}, "formation_energy_with_fermi_level_in_mid_gap_eV": 0.46, "growth_for_these_energies": {"favours_the_defect": "most", "chemical_potentials_from_elements_at_0_K_eV": {"Ga": -0.23, "Be": -3.06}, "in_equilibrium_with": ["solid Ga₂O₃ from the Materials Project", "solid GaP from the Materials Project", "solid K₃Ga(PO₄)₂ (structure by analogy)", "solid K₃Ga₂(PO₄)₃ from the Materials Project"]}, "capture_of_a_carrier": {"charge_before": -1, "captures": "hole", "zero_phonon_line_eV": 4.44, "relaxation_energy_eV": 2.02, "mean_phonon_energy_meV": 54, "huang_rhys_factor": null, "classical_barrier_to_nonradiative_capture_eV": 0.73, "emission_peak_if_radiative_eV": 2.42, "emission_width_at_300_K_eV": 0.88}}, "ground_state": {"method": "r²SCAN", "program": "our DFT code", "energy_above_hull_meV_per_atom": 0, "magnetic_order": "none"}, "notes_on_the_results": {"notes": ["Aligned by the mean electrostatic potential, HSE06's valence-band top lies 0.86 eV below r²SCAN's, and its conduction-band bottom 0.28 eV above r²SCAN's, whose gap is 6.08 eV with the supercell's settings. Unless it is said below, a deep level stays put while those edges move, so its depth changes by that edge's shift.", "The formation energies and levels are from single points in our DFT code with r²SCAN, at the same k-point, on the structures that VASP relaxed: the perfect cell's and the defect's at charges of +1, 0 and −1. The elements' energies are our DFT code's too, as the chemical potentials are. The structures, the spins, the orbitals that decide which states count and the relaxation that follows a capture are VASP's. So are r²SCAN's own gap and band edges above, and the energy by which the perfect crystal traps a carrier, which therefore compares only roughly with the energies here.", "The level (+1/−1) takes more than one electron at once (negative U), and there the charge 0 lies 0.28 eV higher.", "At a charge of +1, it has 4 O at 1.82 Å, where Be had 4 O at 1.61 to 1.64 Å. At a charge of −1, it has 3 O at 2.02 to 2.08 Å, where Be had 4 O at 1.61 to 1.64 Å (of which 1 O is now 3.30 Å away), and lies 1.4 Å off the site.", "At a charge of −1 the defect can capture a hole from the valence-band top, which frees 4.44 eV. The atoms then move, by 9.2 amu^½ Å in mass-weighted distance, and give 2.02 eV to phonons, so the emission peaks at 2.42 eV. Of that relaxation, 0.55 eV is the correction for the cell's size, mostly for the ions' polarisation beyond it. The motion and its forces are only those within the cell. By the forces that set off that motion, the phonons' mean energy is 54 meV, and so the Huang–Rhys factor is 38. That makes the band 0.78 eV wide at half its height in the cold, and 0.88 eV at 300 K. The two states' parabolas cross 0.73 eV up, which is the classical barrier to capture without light. Any error in HSE06's gap passes into these energies. This capture is at the level (0/−1), 4.44 eV above the valence-band top and 2.77 eV below the conduction-band bottom. That isn't among the levels above, since the state at a charge of 0 misses being stable by 0.28 eV where it comes nearest. In that state, with one unpaired electron and 49% of the atoms' spin on one Ga, it has 4 O at 1.93 to 1.98 Å, where Be had 4 O at 1.61 to 1.64 Å, and lies 0.4 Å off the site. Stiff modes rule the phonons' mean energy, and far softer ones the atoms' motion, so that Huang–Rhys factor can't be trusted. The hole is taken from its band's edge, though by this method it first traps itself in this crystal, by 0.92 eV, which would lower the zero-phonon line by as much. In our tests in GaN, this method's emission peaks were 0.15 to 0.9 eV too low.", "At a charge of −1 at least one starting structure didn't settle, or rearranged the whole cell, and is left out.", "O₂ is taken as no richer than at 1000 K and 1 bar, and all else is at 0 K. With the Fermi level less than 3.15 eV above the valence-band top, or less than 0.92 eV below the conduction-band bottom, its energy is below zero, so it would form until it had pushed the Fermi level back.", "Only the nearest neighbours are listed, so longer bonds may be left out. HSE06 often makes so wide a gap too narrow, by a few tenths of an eV or, in the widest, by over 2 eV, so levels may lie further from one edge or both than is given, and one just inside the true gap may be missed. The edges' error also passes into the formation energies of charged states, and of those with a shallow or localised carrier."]}, "run_times": {"this_property": ["Our DFT code, r²SCAN single point (28 atoms, 24 k-points): 12 s on 4 vCPUs (AMD EPYC).", "Our DFT code, HSE06 single point (28 atoms, 16 k-points): 62 s on 16 vCPUs (AMD EPYC).", "Our DFT code, r²SCAN single point with band energies (28 atoms, 54 k-points, bands at 4 k-points): 21 s on 4 vCPUs (AMD EPYC).", "Our DFT code, r²SCAN DFPT Γ-point phonons, permittivity and Born charges with their ground state (28 atoms, 24 k-points, further k-points of its own for the field's response): 67 s on 16 vCPUs (AMD EPYC).", "pydefect, finite-size charge corrections, 12 runs: 2 to 3 s each on 4 vCPUs (AMD EPYC), summing to 26 s.", "Our DFT code, r²SCAN single point, 4 runs (56 atoms, 1 k-point): from 12 s to 26 s (spin-polarised) on 4 vCPUs (Intel Xeon), summing to 67 s.", "Its runs, timed or not, include those on the perfect crystal, and any on an element, but not those behind its hull of competing phases."]}}